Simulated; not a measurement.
{"formula": "CuSc2SbO6", "space_group": "R3", "property": "electric field gradients and quadrupole couplings", "method": {"name": "r²SCAN", "program": "dft", "known_error": "In our tests on 74 crystals, 83 quadrupole couplings of various elements lay typically 10% from the measured ones, and within 25% four times in five, though small ones can be far off."}, "notes": ["The gradients are for atoms at rest. Vzz is the tensor's principal value of largest size. A coupling is the size of eQVzz/h, for the isotope's tabulated quadrupole moment Q (Stone, IAEA, INDC(NDS)-0833, 2021). A site's number counts its element's sites in the structure's order.", "Spin–orbit coupling is left out, which can move the gradients at and beside Sb. In our tests it moved some heavy elements' by next to nothing, and Bi's in Bi₂Se₃ by over half.", "The remaining notes are on the crystal's structure and ground state.", "r²SCAN binds monovalent Cu in oxides too weakly against divalent Cu and the metal, by about 0.1 eV for each Cu atom in our test against measurement. So it makes Cu₂O unstable against CuO and Cu, though the real one is stable.", "r²SCAN puts Cu's and Ag's filled d levels too high, so such a compound's gap is typically 0.8 to 1.5 eV too narrow, and can close."], "values": {"sites": {"Cu": {"Vzz_1e21_V_per_m2": 11.3, "asymmetry": 0.0, "Vzz_axis": "along c", "isotope": "63Cu", "quadrupole_coupling_size_MHz": 60.2, "highest_NQR_line_MHz": 30.1}, "Sc1": {"Vzz_1e21_V_per_m2": -0.22, "asymmetry": 0.0, "isotope": "45Sc", "quadrupole_coupling_size_MHz": 1.15, "highest_NQR_line_MHz": 0.246}, "Sc2": {"Vzz_1e21_V_per_m2": 2.12, "asymmetry": 0.0, "isotope": "45Sc", "quadrupole_coupling_size_MHz": 11.3, "highest_NQR_line_MHz": 2.41}, "Sb": {"Vzz_1e21_V_per_m2": 2.48, "asymmetry": 0.0, "isotope": "121Sb", "quadrupole_coupling_size_MHz": 32.6, "highest_NQR_line_MHz": 9.77}, "O1": {"Vzz_1e21_V_per_m2": 8.34, "asymmetry": 0.35, "isotope": "17O", "quadrupole_coupling_size_MHz": 5.17, "highest_NQR_line_MHz": 1.51}, "O2": {"Vzz_1e21_V_per_m2": 5.65, "asymmetry": 0.21, "isotope": "17O", "quadrupole_coupling_size_MHz": 3.5, "highest_NQR_line_MHz": 1.04}}}, "structure": {"cell": {"a": 5.327, "c": 14.612}, "sites": [["Cu", "3a", 0, 0, 0], ["Sc", "3a", 0, 0, 0.2355], ["Sc", "3a", 0, 0, 0.7454], ["Sb", "3a", 0, 0, 0.4379], ["O", "9b", 0.0045, 0.3464, 0.1673], ["O", "9b", 0.0233, 0.7262, 0.3453]], "relaxed_in": "r²SCAN", "starting_structure": "a calculated one from the Alexandria database"}, "ground_state": {"method": "r²SCAN", "program": "dft", "energy_above_hull_meV_per_atom": 103, "magnetic_order": "none"}, "notes_on_the_results": {"notes": ["By Löwdin's projections, Cu's d orbitals hold 9.80 electrons, and dxy + dx²−y² − (dxz + dyz)/2 − dz² is −0.02, with z along the axis of Vzz. These counts move charge from anions to cations, so they compare only between sites with like neighbours, and to about 0.03 electron. A positive imbalance makes Vzz more positive, but uneven p orbitals, which aren't counted, often outweigh it."]}, "run_times": {"this_property": ["r²SCAN single point with electric field gradients (10 atoms, 7×7×7 k-mesh): 19 s on 4 vCPUs (Intel Xeon).", "r²SCAN single point (10 atoms, 7×7×7 k-mesh): 23 s on 4 vCPUs (AMD EPYC).", "Together these used 2.8 vCPU-minutes."]}}